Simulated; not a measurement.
{"formula": "Nb6W5Al", "space_group": "Immm", "property": "relaxed structure and formation energy", "method": {"name": "r²SCAN", "program": "our DFT code", "known_error": "On alloys and other crystals with few anions or none in our tests, it missed measured formation enthalpies by 0.05 eV per atom and volumes by 1.5% on average. Its competing phases and elements may have used any of our builds. Put on one zero, their energies agreed within 0.13 meV per atom in nine of ten, but about one magnetic run in fifty ended in another state."}, "notes": ["A learned potential took the relaxation's first steps, and DFT finished it. No distortion of lower symmetry was looked for, except any that an order of spins or orbitals brings, so the crystal may be unstable against one.", "The values with spin–orbit coupling rest on a further run, with no atom moved. All the others leave it out. In our tests on six compounds, our DFT code and VASP differed by 0.01 eV per atom on average in the coupling's effect on the formation energy.", "The hull is built from a list of measured and predicted phases of these elements, in the same method. Most of those were relaxed by a learned potential and then loosely by DFT, which in a few left the potential's cell as it was.", "In our tests the cohesive energies of 22 transition metals missed by 0.4 eV per atom on average, and a compound carries its elements' errors in proportion.", "The states at the Fermi level are averaged over about 0.1 eV.", "A label such as Nb1 counts that element's sites, in the structure's order.", "The formation energy is relative to bcc Nb, bcc W and fcc Al.", "Our list of phases has no other structure of this formula, so none was compared."], "values": {"formation_energy_eV_per_atom": -0.074, "energy_above_hull_meV_per_atom": 58, "cohesive_energy_eV_per_atom": 6.91, "band_gap_eV": 0.0, "states_at_fermi_level_per_eV_per_atom": 0.57, "unenhanced_sommerfeld_coefficient_mJ_per_K2_per_mol_of_atoms": 1.33, "density_g_per_cm3": 12.35, "volume_Å3_per_atom": 16.85, "magnetic_order": "none", "formation_energy_with_spin_orbit_eV_per_atom": -0.063, "band_gap_with_spin_orbit_eV": 0.0, "states_at_fermi_level_with_spin_orbit_per_eV_per_atom": 0.57, "dimensions_of_bonding": 3, "is_polar": false, "nearest_neighbours_Å": {"Nb–W": 2.77, "Nb–Al": 2.82}, "neighbours": {"Nb1": "6 W (4 at 2.77 and 2 at 2.80 Å), 2 Al at 2.82 Å and 6 Nb (1 at 3.15, 4 at 3.24 and 1 at 3.33 Å)", "Nb2": "7 W at 2.78 to 2.84 Å, 1 Al at 2.83 Å and 6 Nb (3 at 3.20, 2 at 3.24 and 1 at 3.27 Å)", "W1": "8 Nb (4 at 2.77 and 4 at 2.81 Å), 2 Al at 3.24 Å and 4 W at 3.24 Å", "W2": "8 Nb (6 at 2.78 and 2 at 2.80 Å) and 6 W (4 at 3.24 and 2 at 3.27 Å)", "W3": "8 Nb (2 at 2.77, 4 at 2.80 and 2 at 2.84 Å), 2 Al at 3.17 Å and 4 W (2 at 3.24 and 2 at 3.27 Å)", "Al": "8 Nb (4 at 2.82 and 4 at 2.83 Å) and 6 W (4 at 3.17 and 2 at 3.24 Å)"}, "lowest_mixture_of_other_formulas": [{"formula": "NbW", "space_group": "Fd-3m", "share_of_atoms": 0.583, "formation_energy_eV_per_atom": -0.058, "structure_is_from": "OQMD"}, {"formula": "Nb2Al", "space_group": "P4_2/mnm", "share_of_atoms": 0.25, "formation_energy_eV_per_atom": -0.349, "structure_is_from": "the Materials Project"}, {"formula": "NbW3", "space_group": "Fm-3m", "share_of_atoms": 0.167, "formation_energy_eV_per_atom": -0.062, "structure_is_by_analogy": true}], "energy_above_that_mixture_meV_per_atom": 58}, "structure": {"cell": {"a": 4.549, "b": 6.472, "c": 13.738}, "sites": [["Nb", "4g", 0, 0.243, 0], ["Nb", "8l", 0, 0.2528, 0.332], ["W", "2b", 0, 0.5, 0.5], ["W", "4i", 0, 0, 0.1685], ["W", "4j", 0.5, 0, 0.3391], ["Al", "2c", 0.5, 0.5, 0]], "relaxed_in": "r²SCAN", "before_relaxation": {"source": "a guess, made by putting other elements into a known structure and scaling its cell", "space_group": "Immm", "cell": {"a": 4.561, "b": 6.507, "c": 13.748}, "sites": [["Nb", "4g", 0, 0.241, 0], ["Nb", "8l", 0, 0.2533, 0.3315], ["W", "2b", 0, 0.5, 0.5], ["W", "4i", 0, 0, 0.1686], ["W", "4j", 0.5, 0, 0.3398], ["Al", "2c", 0.5, 0.5, 0]]}}, "notes_on_the_results": {"notes": ["No lower state came from starting with parallel spins."]}, "run_times": {"relaxation_and_ground_state": ["The learned potential PET-MAD, first guess at the structure, which DFT may not use (12 atoms): 9 s on 4 vCPUs (AMD EPYC).", "Our DFT code, r²SCAN single point, 4 runs (12 atoms): from 14 s (160 k-points, light settings) to 26 s (160 k-points, spin-polarised, light settings) on 4 vCPUs (Intel Xeon), summing to 85 s.", "Our DFT code, r²SCAN single point (12 atoms, 480 k-points): 12 s on 16 vCPUs (Intel Xeon).", "Our DFT code, r²SCAN relaxation, 2 runs (12 atoms): 9 s (192 k-points, 6 steps) and 31 s (480 k-points, 5 steps) on 16 vCPUs (Intel Xeon).", "Our DFT code, r²SCAN single point with band energies (12 atoms, 240 k-points, bands at 193 k-points): 15 s on 16 vCPUs (Intel Xeon).", "Our DFT code, r²SCAN single point with density of states (12 atoms, 135 k-points, 1,080-point k-mesh for the density of states): 20 s on 16 vCPUs (Intel Xeon).", "Our DFT code, r²SCAN+SOC single point with density of states (12 atoms, 135 k-points, 1,080-point k-mesh for the density of states): 36 s on 16 vCPUs (Intel Xeon).", "Together these used 39 vCPU-minutes."]}}